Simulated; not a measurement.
{"formula": "La3Pt4Al2", "space_group": "C2/m", "property": "optical response and colour of a metal", "method": {"name": "r²SCAN", "program": "dft", "known_error": "In our tests on 21 metals, its reflectance near 633 nm missed the measured one by 4 percentage points in the median, but by 19 to 28 in copper, TiN and AuAl₂, and in an earlier test by 38 in VN."}, "notes": ["The spectrum is that of independent particles, without local fields or spin–orbit coupling. The free electrons' damping isn't calculated, but taken as 0.1 eV. The transitions between bands are smeared by 0.1 eV, and their lifetimes, which would smooth peaks and dips, are left out.", "A reflectance is a flat surface's at normal incidence, and the colour is that of its mirror reflection in daylight. They and ε are means over polarisations. The film is free-standing and has that mean ε, and the sunlight is AM1.5G. The sphere is far smaller than the wavelength, and a value for a range is a mean over photon energy.", "r²SCAN misplaces the f levels of La, so the transitions from or to them are unreliable.", "The lowest plasmon is taken as the first energy at which ε₁ rises through zero with an ε₂ under 2, or under 5 if that zero is sharp. The strongest peak of energy loss can lie far higher. Over 8 eV ε₁ often grazes zero, so the plasmon can be many eV wide, and another zero could have counted. Its energy hasn't been tested against measurement."], "structure": {"cell": {"a": 10.785, "b": 4.285, "c": 8.863, "beta": 99.79}, "sites": [["La", "2a", 0, 0, 0], ["La", "4i", 0.383, 0, 0.6176], ["Pt", "4i", 0.0914, 0, 0.6402], ["Pt", "4i", 0.2842, 0, 0.9106], ["Al", "4i", 0.3164, 0, 0.2068]], "relaxed_in": "r²SCAN", "starting_structure": "a calculated one from the Alexandria database"}, "values": {"unscreened_plasma_energy_of_free_electrons_eV": 3.57, "least_unscreened_plasma_energy_over_polarisations_eV": 2.92, "polarisation_of_plasmon_and_onset": "in the direction in which the crystal conducts best", "lowest_plasmon_eV": 12.55, "interband_onset_eV": null, "reflectance_percent": {"450 nm": 44, "550 nm": 50, "633 nm": 55, "650 nm": 56}, "permittivity_at_633_nm": {"ε1": -5.0, "ε2": 15}, "interband_ε2": {"0.5 eV": 72, "0.75 eV": 53, "1 eV": 37, "1.25 eV": 24, "1.5 eV": 21, "2 eV": 14, "3 eV": 10, "5 eV": 8.0}, "plasmonic_quality_−ε1/ε2_at_633_nm": 0.33, "colour_CIELAB": {"L*": 76, "a*": 4, "b*": 7, "C*": 8}, "sunlight_absorbed_by_an_opaque_piece_percent": 42, "daylight_through_a_10_nm_film_percent": 35, "width_of_hyperbolic_range_eV": 0.0, "absorption_of_a_small_sphere_in_water_um2_per_um3": {"400 to 700 nm": 20, "700 to 1350 nm": 6.0}, "mean_interband_ε2_from_800_to_2500_nm": 39}, "ground_state": {"method": "r²SCAN", "program": "dft", "energy_above_hull_meV_per_atom": 70, "magnetic_order": "none"}, "notes_on_the_results": {"notes": ["The free electrons' plasma energy is 3.57 eV (4.3 along b, 3.4 perpendicular to the ab plane and 2.9 along a). The plasmon is given for light polarised in the direction in which the crystal conducts best. That polarisation's ε₁ first rises through zero at 3.19 eV, but with an ε₂ of 8.7 that is too damped to count as a plasmon. The lowest zero that is sharp, or has little loss, is the plasmon at 12.55 eV.", "For light polarised in the direction in which the crystal conducts best, the ε₂ of the transitions between bands is already over 1 at 0.3 eV, the lowest energy that is looked at, so no onset is given. A clear window, in which it stays under 1 just above the plasmon, is looked for only where the plasmon lies under 5 eV.", "At 633 nm, by axis, ε is −7.9 + 21i at 39° from c, −6.5 + 13i along b and −0.47 + 11i at 30° from a. Depending on the polarisation, the reflectance runs from 45 to 63%, a contrast of 18 points.", "The absorption of a small sphere of it in water has no strong, clear peak between 0.5 and 5 eV, but rises to 57 μm² per μm³ by 5 eV. The sphere's plasmon needs ε₁ near −3.5 and a small ε₂.", "From 2.02 eV to 5.40 eV, ε₁ is negative for one polarisation and positive for another, and that is the widest of several such stretches. But to count as hyperbolic it has to be larger in size than ε₂ in both, and no such range is 0.05 eV wide. Within that stretch it comes nearest at 2.38 eV, where ε is −4.0 + 13i at 38° from c and 2.8 + 8.7i at 29° from a.", "The remaining notes are on the crystal's structure and ground state.", "Another structure of this formula, one from Alexandria in space group C2/m too but with its atoms arranged differently, lies 20 meV per atom below the crystal."]}, "run_times": {"this_property": ["r²SCAN single point with independent-particle optics (9 atoms, 300 k-points, 171 bands, k·p interpolation between the k-points): 3.9 min on 4 vCPUs (Intel Xeon)."]}}